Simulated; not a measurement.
{"formula": "Rh3Ir2Zn", "space_group": "P4/mmm", "property": "Mössbauer parameters", "of": {"nucleus": "193Ir"}, "method": {"name": "r²SCAN", "program": "dft", "known_error": "These runs use's own PAW data, which differ from the ground state's."}, "notes": ["Spin–orbit coupling is left out, which can move the gradients at and beside Ir. In our tests it moved some heavy elements' by next to nothing, and Bi's in Bi₂Se₃ by over half."], "structure": {"cell": {"a": 2.713, "c": 11.248}, "sites": [["Rh", "1a", 0, 0, 0], ["Rh", "2g", 0, 0, 0.3353], ["Ir", "2h", 0.5, 0.5, 0.1706], ["Zn", "1d", 0.5, 0.5, 0.5]], "relaxed_in": "r²SCAN", "starting_structure": "a calculated one from the Alexandria database"}, "values": {"sites": {"Ir": {"isomer_shift_mm_per_s": 0.49, "quadrupole_splitting_mm_per_s": -0.17, "Vzz_1e21_V_per_m2": -1.13, "asymmetry": 0, "Vzz_axis": "along c"}}}, "ground_state": {"method": "r²SCAN", "program": "dft", "energy_above_hull_meV_per_atom": 42, "magnetic_order": "none"}, "notes_on_the_results": {"notes": ["The parameters are for atoms at rest. Velocities are for the γ ray of 73 keV. The splitting has the sign of eQVzz, for the ground level's tabulated quadrupole moment Q of +751 mb (Stone, IAEA, INDC(NDS)-0833, 2021).", "By Löwdin's projections in the DFT code, Ir's d orbitals hold 7.83 electrons, and dxy + dx²−y² − (dxz + dyz)/2 − dz² is −0.03, with z along the axis of Vzz. These counts move charge from anions to cations, so they compare only between sites with like neighbours, and to about 0.03 electron. A positive imbalance makes Vzz more positive, but uneven p orbitals, which aren't counted, often outweigh it.", "The isomer shift is against Ir metal, from the density at the nucleus by a straight line that is fitted to the measured shifts of 7 sites. So few sites make the known error itself unsure, and five of them are complex ions, which we calculated in salts of our own choice."]}, "run_times": {"this_property": ["r²SCAN single point with electric field gradients (6 atoms, 4,410 k-points): 68 s on 4 vCPUs (Intel Xeon).", "r²SCAN single point with electric field gradients on a coarser k-mesh as a check (6 atoms, 2,312 k-points): 33 s on 4 vCPUs (Intel Xeon).", "r²SCAN single point (6 atoms, 972 k-points): 20 s on 4 vCPUs (AMD EPYC).", "Together these used 8.1 vCPU-minutes."]}}